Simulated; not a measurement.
{"formula": "Ca2Ag2F7", "space_group": "C2/m", "property": "orbital make-up of the electronic states", "method": {"name": "r²SCAN, with Löwdin's projections of the states", "program": "our DFT code", "known_error": "In our tests on 61 crystals, our DFT code and VASP agreed within 0.05 eV on a centre and 1 point on a share nine times in ten, but another choice of orbitals often changes a share by 10 to 60% of itself, and typically moves a centre by 0.1 eV, or by 0.3 for an early metal's d and 0.7 for a metal's p."}, "notes": ["Our DFT code projects the states on free atoms' orbitals, made orthogonal by Löwdin's method, and our own script averages over energy, so counts and shares are approximate.", "A shell's centre is the mean energy of the middle 80% of its filled states, over all its element's atoms, and its marks are the means around their 10% and 90% points. Its count includes its share of the bonds, so a formally empty shell has one too.", "What a shell has below the lowest energy that is counted, as in the 2s bands of N, O and F, is left out, so its count can be short.", "Energies are from the valence-band top, and states are counted down to −12 eV. A shell may have gaps between its marks, so its centre is a mean and needn't be a level. Weight in a distant band can pull a mark far out, and the centre too.", "The shares of the highest filled and the lowest empty state are means over any states that are degenerate with them. Those within 0.3 eV can differ, since a flatter band nearby can outweigh that state.", "The rest of the states lies in shells that aren't named, such as most elements' outer s, or in no orbital, as between the atoms. Most metals' empty p shells aren't projected on, so their neighbours' counts and shares take in part of that weight.", "The empty d shell of Ca is projected on for the shares, and not for the counts.", "The d shell of Ca is wide enough to take in part of the neighbours' states, so its weight in the filled states can be too high.", "The remaining notes are on the crystal's structure and ground state.", "r²SCAN can choose the wrong magnetic order, or give one to a crystal that really has none."], "caution": "The crystal's structure or ground state is in some doubt; see the notes after the results.", "structure": {"cell": {"a": 6.747, "b": 10.276, "c": 6.05, "beta": 100.91}, "sites": [["Ag", "4i", 0.2687, 0, 0.385], ["Ca", "4g", 0, 0.3174, 0], ["F", "2c", 0, 0, 0.5], ["F", "4i", 0.4456, 0, 0.7706], ["F", "8j", 0.2388, 0.1909, 0.1924]], "relaxed_in": "r²SCAN", "starting_structure": "a calculated one from the Alexandria database"}, "values": {"filled_shells": {"Ag 4d": {"electrons_per_atom": 9.6, "centre_eV": -1.73, "lower_mark_eV": -4.1, "upper_mark_eV": -0.6}, "F 2p": {"electrons_per_atom": 5.8, "centre_eV": -3.33, "lower_mark_eV": -4.4, "upper_mark_eV": -1.7}}, "shares_within_0.3_eV_of_the_valence_band_top_percent": {"Ag 4d": 65, "F 2p": 31, "Ca 3d": 1, "the rest": 3}, "shares_within_0.3_eV_of_the_conduction_band_bottom_percent": {"Ag 4d": 62, "F 2p": 33, "Ca 3d": 1, "the rest": 5}, "shares_of_the_highest_filled_state_percent": {"Ag 4d": 57, "F 2p": 39, "Ca 3d": 1, "the rest": 3}, "shares_of_the_lowest_empty_state_percent": {"Ag 4d": 62, "F 2p": 31, "the rest": 6}, "other_spins_edge_below_the_valence_band_top_eV": 0.22, "other_spins_edge_above_the_conduction_band_bottom_eV": 2.68, "top_and_bottom_have_opposite_spins": true}, "ground_state": {"method": "r²SCAN", "program": "our DFT code", "energy_above_hull_meV_per_atom": 149, "magnetic_order": "ferromagnetic", "kind_of_order_is_decided_in_this_method": false}, "notes_on_the_results": {"notes": ["The remaining notes are on the crystal's structure and ground state.", "The magnetic order is undecided, since the lowest states are too close to rank with confidence.", "The gap depends on the order: in r²SCAN and on the same k-points, another state, with opposed spins and no net moment, has a gap that is 0.08 eV wider.", "Where a spin is spread over several atoms, as here, the gap in r²SCAN was typically about half of HSE06's in our tests."]}, "run_times": {"this_property": ["Our DFT code, r²SCAN single point with density of states, 2 runs (11 atoms, 180 k-points, 10×10×10 k-mesh for the density of states, spin-polarised): 42 to 53 s each on 16 vCPUs (AMD EPYC).", "Of these, the runs added for the analysis of the shells (methods run: r²SCAN) used 14 vCPU-minutes.", "Of these, the runs added for the analysis of the band edges (methods run: r²SCAN) used 11 vCPU-minutes.", "A calculation may also rest on runs that weren't added for it."]}}